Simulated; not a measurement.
{"formula": "CrNi5Pd2", "space_group": "I4/mmm", "property": "magnetocrystalline anisotropy and orbital moments", "method": {"name": "r²SCAN with spin–orbit coupling, in the projected form, by second variation, summed by tetrahedra", "program": "dft", "known_error": "On 20 ferromagnetic metals in our tests, given their measured structures and orders, it had the measured easy direction for 16 and the anisotropy constant within a factor of two for 10, but another order can reverse its sign. r²SCAN has no unique form for spins that can tilt. On 60 random magnets with small cells, in the DFT code but with smearing, older PAW data and coarser k-meshes, the spin–orbit part in its multicollinear form, which we trust less, differed from the projected form's by a median of 21%, and had the other sign for 6. In the projected form, second variation came within 10% of self-consistent runs for 56 of the 58 of those that had both."}, "notes": ["The anisotropy is for 0 K, and includes the dipolar energy. We haven't tested the orbital moments against measurements.", "An element's sites are numbered as they come in the structure.", "The remaining notes are on the crystal's structure and ground state.", "r²SCAN puts the magnetic metals Cr, Fe and Co too low in energy beside many of their compounds, so one that has been made can seem unstable, most of all where that element is among its competing phases.", "r²SCAN can give a metal moments that are too large, or that the real one lacks, and can choose the wrong order."], "caution": "The crystal's structure or ground state is in some doubt; see the notes after the results.", "values": {"anisotropy_constant_MJ_per_m3": -0.2, "anisotropy_energy_meV_per_magnetic_atom": -0.02, "easy_plane_at_right_angles_to": "c", "direction_is_clear_of_the_k_point_error": true, "field_that_turns_it_out_of_the_plane_T": 0.74, "spin_magnetisation_T": 0.68, "orbital_moments_μB": {"spins along c": {"Cr": 0.011, "Ni1": 0.02, "Ni2": 0.03, "Pd": 0.017}, "spins along a": {"Cr": 0.013, "Ni1": 0.024, "Ni2": 0.03, "Pd": 0.016}}}, "structure": {"cell": {"a": 3.65, "c": 14.362}, "sites": [["Cr", "2a", 0, 0, 0], ["Ni", "2b", 0, 0, 0.5], ["Ni", "8g", 0, 0.5, 0.1173], ["Pd", "4e", 0, 0, 0.2525]], "relaxed_in": "r²SCAN", "starting_structure": "a calculated one from the Alexandria database"}, "ground_state": {"method": "r²SCAN", "program": "dft", "energy_above_hull_meV_per_atom": 114, "magnetic_order": "ferromagnetic", "kind_of_order_is_decided_in_this_method": false}, "notes_on_the_results": {"notes": ["Spin–orbit coupling is added to the collinear state by second variation. In r²SCAN the spin moments within atomic spheres are Cr 2.43, Ni1 0.63, Ni2 0.59, Pd 0.16 μB. The magnetic atoms are taken to be those of Cr, Ni1 and Ni2.", "The spins lie in the plane at right angles to c. Along c they cost 0.0198 meV per magnetic atom more, so K = −0.199 MJ/m³, to within about 0.037 from the k-points and how they are summed.", "In meV per magnetic atom, the energy along a less that along c is made of −0.0208 from spin–orbit coupling in second variation with smearing, +0.0074 from removing the smearing and −0.0063 from the dipolar fields between the atoms (without a sample's shape). Half the change in each element's spin–orbit energy is Cr +0.0038, Ni −0.0345, Pd +0.0062. That splits what two elements cause together equally between them, and would add up to the first part if second order were exact.", "Orbital moments are means over a site's atoms, projected on orthogonalised (Löwdin) atomic orbitals, in second variation, and positive where parallel to the atom's spin.", "As a magnet it has no easy axis, and so no magnetic hardness.", "The dipolar part is summed over the spin density of the run without spin–orbit coupling. It leaves out each atom's field on itself, taking an atom to be all the points that lie nearest to it. With touching spheres as the atoms, it would be −0.0064 meV per magnetic atom, in place of −0.0063.", "In its projected form, r²SCAN sees the spin density only along the direction that is being tested, so a tilt of the spins away from that direction has no exchange field.", "The finest k-mesh has 4,096 points. The directions' energies are summed on it by tetrahedra, which have no smearing but converge more slowly with the k-mesh. The density, the spin and orbital moments and the elements' shares have a Gaussian smearing of 0.1 eV. The PAW data and the cutoff, of 528 eV, are the defaults of the DFT code.", "The remaining notes are on the crystal's structure and ground state.", "The magnetic order is undecided, since the lowest states are too close to rank with confidence."]}, "run_times": {"this_property": ["r²SCAN single point (8 atoms, 512 k-points, spin-polarised): 41 s on 4 vCPUs (Intel Xeon).", "NumPy and SciPy, dipolar sum over the spin density: 7 s on 4 vCPUs (Intel Xeon).", "r²SCAN single point with force-theorem magnetic anisotropy, continued from the converged state, 2 runs (8 atoms, 512 k-points, spin-polarised): 2.0 min and 6.2 min (4,096-point k-mesh for the non-self-consistent bands) on 4 vCPUs (Intel Xeon).", "Together these used 36 vCPU-minutes."]}}